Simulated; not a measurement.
{"formula": "ZnBe3Te4", "space_group": "P-43m", "property": "phonon spectrum", "method": {"name": "harmonic phonons by finite displacements in r²SCAN", "program": "The DFT code for the forces and phonopy 4.13 for the interpolation, with our own scripts for the force constants and sums", "known_error": "In our tests of r²SCAN on insulators without moments, the highest optical frequency at Γ, without any longitudinal shift, was typically 1.3% from the measured one (91 crystals) and the entropy at 298 K 1.2% (62), with nine in ten within about 6 and 4%, but one soft polar mode was 30% too low."}, "notes": ["The force constants are from frozen waves at 6 distinct wavevectors, on a superlattice that is at least 20 Å across.", "The LO–TO splitting is from Born charges and ε∞ found by perturbation theory with r²SCAN.", "The optical frequencies at Γ are without the shift of the longitudinal modes.", "The sums over the modes are given whether or not the crystal survives to each temperature, and leave out anharmonicity and thermal expansion.", "An instability between the calculated wavevectors could be missed, as could a weak one to a uniform strain.", "The Debye temperature is that of a Debye spectrum with the same mean frequency, and can lie far from the usual one, which rests on the sound waves.", "The dispersion's lines are in the reciprocal axes of the conventional cell, and run from Γ up to the wave that doubles the primitive cell. A point with * is interpolated, which is least sure for the lowest branches, and can make a real mode imaginary. At ζ = 0 the longitudinal modes have their shift for that direction.", "The values leave out spin–orbit coupling.", "The remaining notes are on the crystal's structure and ground state.", "The gap in r²SCAN is typically 20 to 30% too narrow, by our tests.", "With spin–orbit coupling a gap in r²SCAN is usually too narrow, so it needn't be nearer the real one than the gap without."], "structure": {"cell": {"a": 5.777}, "sites": [["Zn", "1a", 0, 0, 0], ["Be", "3c", 0, 0.5, 0.5], ["Te", "4e", 0.2595, 0.2595, 0.2595]], "relaxed_in": "r²SCAN", "starting_structure": "a calculated one, made by putting other elements into a structure from the Materials Project or the Crystallography Open Database and relaxing it with the learned potential PET-OMat"}, "values": {"has_imaginary_modes": false, "highest_frequency_cm-1": 498, "optical_frequencies_at_gamma_cm-1": [81, 81, 81, 97, 97, 97, 150, 150, 165, 198, 198, 198, 378, 378, 378, 420, 420, 420, 492, 492, 492], "highest_longitudinal_frequency_at_gamma_cm-1": 498, "frequencies_at_zone_boundary_cm-1": {"R": [59, 59, 59, 66, 66, 66, 68, 68, 149, 149, 149, 164, 199, 199, 199, 415, 415, 415, 423, 423, 456, 456, 456, 485], "X": [63, 63, 75, 75, 98, 108, 108, 110, 112, 121, 134, 143, 194, 194, 209, 378, 403, 403, 407, 407, 442, 442, 454, 492], "M": [68, 68, 74, 78, 96, 103, 103, 108, 122, 129, 129, 140, 195, 195, 209, 406, 408, 408, 409, 416, 440, 441, 441, 460]}, "dispersion_cm-1": {"(ζ, 0, 0)": {"ζ = 0": [0, 0, 0, 81, 81, 82, 97, 97, 97, 150, 150, 165, 198, 198, 202, 378, 378, 378, 420, 420, 450, 492, 492, 498], "ζ = 1/8*": [21, 21, 29, 82, 82, 85, 97, 97, 99, 148, 148, 162, 197, 197, 203, 379, 380, 380, 419, 419, 449, 486, 486, 496], "ζ = 1/4*": [40, 40, 58, 82, 82, 92, 101, 101, 107, 141, 144, 154, 196, 196, 206, 380, 385, 385, 417, 417, 450, 471, 471, 492], "ζ = 3/8*": [55, 55, 79, 79, 85, 100, 105, 105, 115, 128, 138, 146, 195, 195, 208, 379, 394, 394, 413, 413, 452, 452, 452, 492], "ζ = 1/2": [63, 63, 75, 75, 98, 108, 108, 110, 112, 121, 134, 143, 194, 194, 209, 378, 403, 403, 407, 407, 442, 442, 454, 492]}, "(ζ, ζ, 0)": {"ζ = 0": [0, 0, 0, 81, 81, 82, 97, 97, 97, 150, 150, 165, 198, 198, 202, 378, 378, 378, 420, 420, 450, 492, 492, 498], "ζ = 1/8*": [23, 30, 45, 82, 83, 87, 97, 98, 104, 146, 147, 159, 197, 197, 204, 380, 381, 382, 419, 419, 449, 481, 484, 491], "ζ = 1/4": [43, 57, 82, 82, 86, 95, 96, 100, 118, 136, 137, 148, 195, 196, 207, 385, 387, 394, 415, 417, 447, 460, 464, 477], "ζ = 3/8*": [59, 73, 80, 85, 86, 97, 102, 111, 121, 128, 130, 142, 194, 195, 209, 394, 396, 411, 412, 415, 443, 446, 447, 467], "ζ = 1/2": [68, 68, 74, 78, 96, 103, 103, 108, 122, 129, 129, 140, 195, 195, 209, 406, 408, 408, 409, 416, 440, 441, 441, 460]}, "(ζ, ζ, ζ)": {"ζ = 0": [0, 0, 0, 81, 81, 82, 97, 97, 97, 150, 150, 165, 198, 198, 202, 378, 378, 378, 420, 420, 450, 492, 492, 498], "ζ = 1/8*": [30, 30, 57, 82, 82, 91, 94, 104, 104, 145, 145, 157, 197, 197, 204, 382, 383, 383, 419, 419, 448, 479, 479, 486], "ζ = 1/4*": [50, 50, 78, 78, 86, 94, 108, 108, 110, 138, 138, 146, 197, 197, 206, 392, 396, 396, 418, 418, 448, 456, 456, 470], "ζ = 3/8*": [59, 59, 70, 70, 73, 76, 84, 84, 139, 145, 145, 156, 198, 198, 203, 407, 413, 413, 420, 420, 448, 448, 455, 474], "ζ = 1/2": [59, 59, 59, 66, 66, 66, 68, 68, 149, 149, 149, 164, 199, 199, 199, 415, 415, 415, 423, 423, 456, 456, 456, 485]}}, "density_of_states": {"bin_width_cm-1": 25, "percent_of_modes": [0, 2, 9, 17, 9, 12, 1, 8, 4, 0, 0, 0, 0, 0, 0, 7, 14, 8, 6, 2]}, "mean_frequency_cm-1": 235, "mean_frequency_by_element_cm-1": {"Zn": 154, "Be": 416, "Te": 119}, "debye_temperature_of_the_mean_frequency_K": 450, "widest_gap_cm-1": 169, "branch_groups": [{"branches": 12, "range_cm-1": [0, 165], "kinetic_energy_percent": {"Te": 88}}, {"branches": 3, "range_cm-1": [194, 209], "kinetic_energy_percent": {"Zn": 61, "Te": 39}}, {"branches": 5, "range_cm-1": [378, 423], "kinetic_energy_percent": {"Be": 95}}, {"branches": 4, "range_cm-1": [440, 498], "kinetic_energy_percent": {"Be": 98}}], "zero_point_energy_meV_per_atom": 43.7, "vibrational_free_energy_meV_per_atom": {"50 K": 43, "100 K": 39, "200 K": 22, "298 K": -4, "600 K": -126, "1000 K": -345}, "vibrational_entropy_J_per_K_mol_atoms": {"50 K": 3.8, "100 K": 10.7, "200 K": 21.8, "298 K": 30.0, "600 K": 46.1, "1000 K": 58.6}, "isochoric_heat_capacity_J_per_K_mol_atoms": {"50 K": 7.1, "100 K": 12.9, "200 K": 19.0, "298 K": 21.7, "600 K": 24.0, "1000 K": 24.6}, "isochoric_specific_heat_at_298_K_J_per_g_K": 0.288, "mean_on_site_force_constant_N_per_m": {"Zn": 106, "Be": 94, "Te": 137}, "rms_displacement_along_one_axis_at_298_K_Å": {"Zn": 0.102, "Be": 0.104, "Te": 0.086}, "rms_displacement_along_one_axis_at_0_K_Å": {"Zn": 0.046, "Be": 0.071, "Te": 0.037}}, "ground_state": {"method": "r²SCAN", "program": "dft", "energy_above_hull_meV_per_atom": 17, "magnetic_order": "none"}, "notes_on_the_results": {"notes": ["The zone's boundary is listed only where a wave doubles the cell. The softest mode there has 68% of its kinetic energy on Te and 31% on Zn. Zn moves furthest."]}, "run_times": {"this_property": ["r²SCAN single point, 5 runs (8 atoms, 128 k-points): 10 to 24 s each on 4 vCPUs (AMD EPYC), summing to 1.7 min.", "r²SCAN single point, 24 runs: from 12 s (16 atoms, 64 k-points) to 88 s (32 atoms, 32 k-points) on 16 vCPUs, summing to 11 min.", "r²SCAN DFPT permittivity and Born charges with their ground state (8 atoms, 5×5×5 k-mesh, further k-points of its own for the field's response): 22 s on 4 vCPUs (AMD EPYC).", "phonopy, phonon spectrum and thermal properties from given force constants (8 atoms): 2 s on 4 vCPUs (AMD EPYC).", "phonopy, phonon density of states from given force constants (8 atoms): 2 s on 4 vCPUs (AMD EPYC).", "phonopy, phonon dispersion from given force constants (8 atoms): 2 s on 4 vCPUs (AMD EPYC).", "Together these used 3.0 vCPU-hours."]}}